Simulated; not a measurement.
{"formula": "SrBiCoRuO6", "space_group": "Pc", "property": "effective masses", "method": {"name": "r²SCAN+U without spin–orbit coupling or phonons, as the bare bands' conductivity masses, averaged over each edge's carriers at 300 K", "program": "The DFT code and BoltzTraP2 26.3.1"}, "notes": ["A carrier's mass is the harmonic mean over directions.", "The distance to the next band is the least at one k-point, among the states within 0.1 eV of the edge.", "Spin–orbit coupling on its heavy atoms can change the masses markedly.", "The moments are held in their order, which a real crystal may have lost at 300 K. Another order, even of nearly the same energy, can halve or double a heavy mass.", "These masses can depend strongly on the U, and with the same U two codes differed by a quarter in one of our tests. Real carriers in such a crystal may hop as small polarons, which are left out.", "Coordinates of k are in the reciprocal axes of the conventional cell.", "The remaining notes are on the crystal's structure and ground state.", "The magnetic orders were compared without spin–orbit coupling, which is strong on Ru, and can change which is lowest.", "r²SCAN+U can choose the wrong magnetic order, or give one to a crystal that really has none."], "caution": "Some of these results are doubtful; see the notes after them.", "structure": {"cell": {"a": 5.672, "b": 5.564, "c": 9.691, "beta": 125.78}, "sites": [["Sr", "2a", 0, 0.2363, 0], ["Bi", "2a", 0.484, 0.2022, 0.4968], ["Co", "2a", 0.7478, 0.2644, 0.2493], ["Ru", "2a", 0.2445, 0.2584, 0.7467], ["O", "2a", 0.0314, 0.4689, 0.7906], ["O", "2a", 0.074, 0.0316, 0.2872], ["O", "2a", 0.4375, 0.4849, 0.2229], ["O", "2a", 0.4717, 0.0332, 0.7007], ["O", "2a", 0.559, 0.1964, 0.9913], ["O", "2a", 0.9258, 0.2382, 0.5075]], "relaxed_in": "r²SCAN+U (U = 2.3 eV on Co)", "starting_structure": "a calculated one from the Materials Project"}, "values": {"electron_mass_mₑ": 2.7, "electron_masses_by_direction_mₑ": {"along b": 1.7, "at 6° from c": 2.8, "at 6° from the normal to the bc plane": 5.5}, "electron_density_of_states_mass_mₑ": 2.6, "effective_density_of_conduction_states_at_300_K_per_cm3": 1.1e+20, "conduction_bottom_at": "zone-boundary point k = (0, 0, 0.5)", "distance_to_the_next_conduction_band_of_its_spin_eV": 0.13, "hole_mass_mₑ": 3.8, "hole_masses_by_direction_mₑ": {"at 2° from a": 2.1, "along b": 4.0, "at 2° from the normal to the ab plane": 14}, "hole_density_of_states_mass_mₑ": 3.8, "effective_density_of_valence_states_at_300_K_per_cm3": 1.9e+20, "valence_top_at": "zone-boundary point k = (0.5, 0.5, −0.5)", "distance_to_the_next_valence_band_of_its_spin_eV": 0.11}, "ground_state": {"method": "r²SCAN+U", "program": "dft", "energy_above_hull_meV_per_atom": 10, "magnetic_order": "antiferromagnetic"}, "notes_on_the_results": {"notes": ["The gap of these bands, 1.06 eV, is well under HSE06's, 1.96, but HSE06 can overstate the gaps of such compounds, so either may be the nearer.", "The remaining notes are on the crystal's structure and ground state.", "The crystal's relaxation moved far from the starting structure.", "The crystal has moments on Ru, which has no U, and in our tests on such compounds the gap in r²SCAN+U was typically a third of HSE06's."], "on_the_method": {"known_error": "We have no test on magnets or on bands as narrow as its holes', whose masses depend strongly on the functional and the U, and whose real carriers often hop as small polarons."}}, "run_times": {"this_property": ["r²SCAN+U single point with band energies, 5 runs (20 atoms, 160 k-points, spin-polarised): from 86 s (bands at 110 k-points) to 2.1 min (bands at 301 k-points) on 16 vCPUs (AMD EPYC), summing to 9.0 min.", "BoltzTraP2, band interpolation and Boltzmann transport (20 atoms, 14 bands, 635 irreducible k-points): 12 s on 4 vCPUs (AMD EPYC).", "Together these used 2.4 vCPU-hours."]}}